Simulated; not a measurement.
{"formula": "Sr5Zr3F22", "space_group": "P2_12_12", "property": "refractive index and optical absorption", "method": {"name": "r²SCAN by independent particles, moved to HSE06's gap, without excitons, local fields, phonons or spin–orbit coupling", "program": "dft", "known_error": "In our tests on 54 crystals with direct gaps over 1.2 eV, it missed the refractive index measured below the gap by 3% on average, while Abbe numbers were about a quarter too high, and absorption near the edge was often only half the measured."}, "notes": ["The onsets rest on HSE06's gap, which is too narrow in such halides, and leave out excitons, which lower a real edge and so take back part of that error. In our tests on five, that gap lay from 1.5 eV under the measured edge of absorption to 0.3 above it.", "Coordinates of k are in the reciprocal axes of the conventional cell.", "The remaining notes are on the crystal's structure and ground state.", "The gap of a halide in r²SCAN is typically 25 to 35% too narrow, by our tests."], "values": {"refractive_index_at_long_wavelengths": 1.54, "electronic_permittivity": 2.36, "refractive_index_at_589_nm": 1.54, "refractive_index_at_589_nm_by_polarisation": {"along a": 1.56, "along b": 1.54, "along c": 1.53}, "birefringence_at_long_wavelengths": 0.03, "birefringence_at_589_nm": 0.031, "abbe_number": 91, "onset_of_direct_absorption_at_1_per_μm_eV": 8.09, "onset_above_band_gap_eV": 0.26, "onset_of_direct_absorption_at_10_per_μm_eV": 9.24, "direct_absorption_at_589_nm_per_μm": 0, "efficiency_of_an_ideal_solar_cell_0.5_μm_thick_by_direct_absorption_percent": 0.0}, "structure": {"cell": {"a": 7.643, "b": 10.334, "c": 10.256}, "sites": [["Sr", "2a", 0, 0, 0.0216], ["Sr", "2a", 0, 0, 0.461], ["Sr", "2b", 0, 0.5, 0.9371], ["Sr", "4c", 0.2358, 0.7058, 0.2529], ["Zr", "2b", 0, 0.5, 0.5386], ["Zr", "4c", 0.2463, 0.788, 0.7751], ["F", "4c", 0.0112, 0.7987, 0.8759], ["F", "4c", 0.0281, 0.3425, 0.1237], ["F", "4c", 0.0639, 0.158, 0.2923], ["F", "4c", 0.0672, 0.8471, 0.635], ["F", "4c", 0.088, 0.3895, 0.3702], ["F", "4c", 0.0906, 0.6104, 0.7073], ["F", "4c", 0.2121, 0.3916, 0.6005], ["F", "4c", 0.2139, 0.6069, 0.4735], ["F", "4c", 0.2163, 0.9832, 0.8313], ["F", "4c", 0.2369, 0.8873, 0.1143], ["F", "4c", 0.2409, 0.1541, 0.0737]], "relaxed_in": "r²SCAN", "starting_structure": "a measured one from the Crystallography Open Database"}, "ground_state": {"method": "r²SCAN", "program": "dft", "energy_above_hull_meV_per_atom": 0, "magnetic_order": "none"}, "notes_on_the_results": {"notes": ["Every transition is moved up by 1.57 eV, which makes the least direct gap 7.83 eV, as in HSE06. That is also its band gap.", "The transition across r²SCAN's least direct gap, at the zone-boundary point k = (0, 0, 0.5), is forbidden or nearly so: its Kane energy 2|p|²/m is under 0.01 eV. The first transition at that point whose mean Kane energy is 1 eV or more lies 1.64 eV higher.", "Some polarisation reaches 1 per μm at 8.04 eV, and at 8.20 eV all of them do, a spread of 0.16 eV. By axis, it is first reached at 8.20 eV along a, 8.08 eV along b and 8.04 eV along c.", "Up to 15 eV, the mean ε₂, smoothed, has peaks of 1.1 at 9.8 eV, 3.2 at 11.4 eV and 3.2 at 12.8 eV."]}, "run_times": {"this_property": ["HSE06 single point with band energies (60 atoms, 8 k-points, bands at 4 k-points): 64 s on 32 vCPUs (AMD EPYC).", "r²SCAN single point with independent-particle optics, 2 runs (60 atoms, 24 k-points): 70 s (1 k-point for the optics, 200 empty bands) and 22 min (266 empty bands) on 16 vCPUs (AMD EPYC).", "Together these used 6.7 vCPU-hours."]}}